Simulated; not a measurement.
{"formula": "Y3Sn2", "space_group": "P4/mbm", "property": "Bader charges", "method": {"name": "r²SCAN, with Bader's analysis of the density", "program": "our DFT code", "known_error": "In our tests on over 100 crystals, our DFT code's and VASP's mean charges of an element differed by 0.01 e in the median, and by about 0.3 e at most, in perchlorates, where our DFT code's match a calculation with all the electrons."}, "notes": ["Sites are numbered by element in the order of the structure's list, and are given only where an element's atoms differ by 0.05 e or more.", "A Bader charge is not an oxidation state: in a salt it's usually smaller, and in an alloy it also counts how the atoms share the space.", "Our own script averages the atoms' charges, and gives any maximum of the density on a bond between two like atoms of a non-metal or metalloid to those atoms.", "Electrons between the atoms, as in an electride, count as an atom's unless the density has a maximum there.", "The values leave out spin–orbit coupling."], "caution": "The crystal's structure or ground state is in some doubt; see the notes after the results.", "values": {"mean_charges_e": {"Y": 1.32, "Sn": -1.97}, "charges_of_unlike_sites_e": {"Y1": 1.04, "Y2": 1.45}, "mean_basin_volumes_Å3": {"Y": 21.1, "Sn": 39.7}}, "structure": {"cell": {"a": 8.036, "c": 4.421}, "sites": [["Y", "2a", 0, 0, 0], ["Y", "4h", 0.1692, 0.6692, 0.5], ["Sn", "4g", 0.3677, 0.8677, 0]], "relaxed_in": "r²SCAN", "starting_structure": "a calculated one from the Alexandria database"}, "ground_state": {"method": "r²SCAN", "program": "our DFT code", "energy_above_hull_meV_per_atom": 79, "magnetic_order": "antiferromagnetic"}, "notes_on_the_results": {"notes": ["The remaining notes are on the crystal's structure and ground state.", "Only some starts reach its moments, and DFT often gives such a metal moments that the real one lacks, so this one's may not be real."]}, "run_times": {"this_property": ["Our DFT code, r²SCAN single point with Bader charges, 2 runs (10 atoms, 300 k-points, spin-polarised): 50 to 62 s each on 16 vCPUs (AMD EPYC)."]}}